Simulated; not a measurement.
{"formula": "SrSnO3", "space_group": "P4/mbm", "property": "Bader charges", "method": {"name": "r²SCAN, with Bader's analysis of the density", "program": "our DFT code", "known_error": "In our tests on over 100 crystals, our DFT code's and VASP's mean charges of an element differed by 0.01 e in the median, and by about 0.3 e at most, in perchlorates, where our DFT code's match a calculation with all the electrons."}, "notes": ["A Bader charge is not an oxidation state: in a salt it's usually smaller, and in an alloy it also counts how the atoms share the space.", "Our own script averages the atoms' charges, and gives any maximum of the density on a bond between two like atoms of a non-metal or metalloid to those atoms.", "The values leave out spin–orbit coupling.", "The remaining notes are on the crystal's structure and ground state.", "The gap of an oxide of Zn, Cd, In or tetravalent Sn in r²SCAN is often half the real one."], "values": {"mean_charges_e": {"Sr": 1.64, "Sn": 2.6, "O": -1.41}, "mean_basin_volumes_Å3": {"Sr": 16.2, "Sn": 9.4, "O": 13.6}}, "structure": {"cell": {"a": 5.68, "c": 4.116}, "sites": [["Sr", "2c", 0, 0.5, 0.5], ["Sn", "2a", 0, 0, 0], ["O", "2b", 0, 0, 0.5], ["O", "4g", 0.2006, 0.7006, 0]], "relaxed_in": "r²SCAN", "starting_structure": "a calculated one from the Alexandria database"}, "ground_state": {"method": "r²SCAN", "program": "our DFT code", "energy_above_hull_meV_per_atom": 13, "magnetic_order": "none"}, "notes_on_the_results": {"notes": ["The remaining notes are on the crystal's structure and ground state.", "The crystal lies 13 meV per atom above another structure of this formula, a measured one (COD 9014162) in space group Pnma."]}, "run_times": {"this_property": ["Our DFT code, r²SCAN single point with Bader charges (10 atoms, 300 k-points): 9 s on 4 vCPUs (AMD EPYC)."]}}